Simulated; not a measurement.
{"formula": "YMgCuP2", "space_group": "P3m1", "property": "surface energy and band edges", "of": {"face": "(2 0 -2 1)", "terminations": ["Mg, with P at 0.62 Å beneath it as cut", "YCu, with P at 0.70 Å beneath it as cut"]}, "method": {"name": "r²SCAN on a slab", "program": "dft"}, "notes": ["The slab's two sides differ, so its energy and stress are their means, and any pair of numbers is in the order of the terminations.", "The slab is bare and stoichiometric. A learned potential (PET-OMat) chose its cut."], "caution": "Some of these results are doubtful; see the notes after them.", "values": {"mean_surface_energy_J_per_m2": null, "ionisation_energy_eV": null, "electron_affinity_eV": null}, "structure": {"cell": {"a": 4.022, "c": 6.752}, "sites": [["Y", "1a", 0, 0, 0], ["Mg", "1b", "1/3", "2/3", 0.3996], ["Cu", "1c", "2/3", "1/3", 0.6759], ["P", "1b", "1/3", "2/3", 0.767], ["P", "1c", "2/3", "1/3", 0.2575]], "relaxed_in": "r²SCAN", "starting_structure": "a calculated one, made by putting other elements into a structure from the Materials Project or the Crystallography Open Database and relaxing it with the learned potential PET-OMat", "slab": {"atoms": 50, "thickness_A": 16.9, "surface_cell": {"a": 4.02, "b": 14.09, "gamma": 81.8}}}, "ground_state": {"method": "r²SCAN", "program": "dft", "energy_above_hull_meV_per_atom": 0, "magnetic_order": "none"}, "notes_on_the_results": {"notes": ["As cut, the slab has an electric field inside, from a polar cut or from charge that passes between its sides, and it wasn't relaxed. Another termination of this face needn't have one. Such a field tilts a slab's levels, and makes its energy depend on its thickness. So its figures are unreliable, and none is given as a value.", "The cut breaks 8.9 Y–P (2.80 to 2.90 Å), 3.6 Cu–P (2.40 Å) and 3.6 Mg–P (2.51 Å) bonds per nm², besides 5.3 Y–Cu (3.19 Å) and 3.6 Mg–Cu (2.98 Å) contacts, for the two new faces together.", "The remaining notes are on the crystal's structure and ground state.", "In r²SCAN, a gap as narrow as this crystal's is often half the real one, or less."], "on_the_method": {"known_error": "None applies, since it gives no value."}}, "run_times": {"this_property": ["The learned potential PET-OMat, first guess at the structure, which DFT may not use (5 atoms): 9 s on 4 vCPUs (AMD EPYC).", "The learned potential PET-OMat, screening and relaxations of candidate slabs, 5 runs (at most 128 atoms): from 29 s (1 face) to 3.3 min (12 faces) on 16 vCPUs, summing to 6.8 min.", "r²SCAN single point, 14 runs: from 10 s (15 atoms, 196 k-points, cell with vacuum) to 5.0 min (100 atoms, 28 k-points, cell with vacuum) on 16 vCPUs (AMD EPYC), summing to 18 min.", "r²SCAN single point, 11 runs: from 7 s (5 atoms, 245 k-points) to 99 s (5 atoms, 2,058 k-points) on 4 vCPUs (AMD EPYC), summing to 6.2 min.", "r²SCAN relaxation in a fixed cell, 2 runs (18 k-points, cell with vacuum): 20 s (30 atoms, 4 steps) and 49 s (45 atoms, 5 steps) on 16 vCPUs (AMD EPYC).", "r²SCAN single point with band energies (45 atoms, 21 k-points, bands at 21 k-points, cell with vacuum): 60 s on 16 vCPUs (AMD EPYC).", "r²SCAN single point with band energies, 2 runs (5 atoms, bands at 1 k-point): 6 s (243 k-points) and 7 s (196 k-points) on 4 vCPUs (AMD EPYC).", "HSE06 single point with band energies (5 atoms, 196 k-points, bands at 2 k-points): 18 s on 16 vCPUs (AMD EPYC).", "HSE06 single point (30 atoms, 8 k-points, cell with vacuum): 86 s on 16 vCPUs (AMD EPYC).", "Together these used 8.0 vCPU-hours.", "These runs were for 6 cuts of its faces together."]}}